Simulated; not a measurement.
{"formula": "NaY3SiS7", "space_group": "P6_3", "property": "Bader charges", "method": {"name": "r²SCAN, with Bader's analysis of the density", "program": "our DFT code", "known_error": "In our tests on over 100 crystals, our DFT code's and VASP's mean charges of an element differed by 0.01 e in the median, and by about 0.3 e at most, in perchlorates, where our DFT code's match a calculation with all the electrons."}, "notes": ["A Bader charge is not an oxidation state: in a salt it's usually smaller, and in an alloy it also counts how the atoms share the space.", "Our own script averages the atoms' charges, and gives any maximum of the density on a bond between two like atoms of a non-metal or metalloid to those atoms.", "The remaining notes are on the crystal's structure and ground state.", "The gap in r²SCAN is typically 20 to 30% too narrow, by our tests."], "structure": {"cell": {"a": 9.945, "c": 5.742}, "sites": [["Na", "2a", 0, 0, 0], ["Y", "6c", 0.1315, 0.3623, 0.2849], ["Si", "2b", "1/3", "2/3", 0.8727], ["S", "2b", "1/3", "2/3", 0.5055], ["S", "6c", 0.0971, 0.2612, 0.7472], ["S", "6c", 0.1087, 0.5853, 0.0223]], "relaxed_in": "r²SCAN", "starting_structure": "a measured one from the Crystallography Open Database"}, "values": {"mean_charges_e": {"Na": 0.81, "Y": 2.06, "Si": 2.71, "S": -1.38}, "mean_basin_volumes_Å3": {"Na": 7.3, "Y": 14.8, "Si": 5.4, "S": 27.0}}, "ground_state": {"method": "r²SCAN", "program": "our DFT code", "energy_above_hull_meV_per_atom": 60, "magnetic_order": "none"}, "run_times": {"this_property": ["Our DFT code, r²SCAN single point with Bader charges (24 atoms, 112 k-points): 20 s on 16 vCPUs (Intel Xeon)."]}}